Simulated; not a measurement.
{"material": "amorphous Hf₀.₉Sc₀.₁O₁.₉₅ on GaN", "family": "amorphous insulators on GaN and silicon carbide", "design": {"channel": "GaN", "host": "Hf", "guest": "Sc", "share": 0.1, "nitrogen": 0}, "what": "one periodic stack of amorphous Hf₀.₉Sc₀.₁O₁.₉₅ and GaN(0001), with two interfaces", "formula": "Ga120Hf32Sc4H18N120O79", "method": "Quenched from the melt with the learned potential PET-MAD, and partly relaxed in r²SCAN with the channel's inner planes held. The barriers use this stack's line-up, HSE06 edges for the channel, and dielectric-dependent PBE0 edges for the vibrating glass. The channel is two mirrored halves, whose backs are capped with hydrogen and face each other across a gap.", "check_against_measurements": {"summary": "Barriers for holes were compared with 18 photoemission values from three groups, mostly of simple oxides on GaN. A change of insulator within one group's values was 0.63 eV off, against 1.03 eV for predicting no change, but among the metal oxides alone it was hardly better than predicting no change. Barriers for electrons failed the same check (1.6 eV off, no better than no change), and oxynitrides, the interface's own dipole and the other properties are unchecked.", "properties": {"barrier for holes": {"bar": "missed, with an error in a change of 0.63 eV, where 0.5 was allowed and predicting no change gives 1.03", "least_change_taken_as_resolved": "0.65 eV"}}, "failed": {"barrier for electrons": "an error in a change of 1.63 eV, against a bar of 0.50 and 1.60 for predicting no change"}}, "known_limit": "Against 12 measured cases on GaN and SiC, ten of this method's conduction edges were within about 0.8 eV, as often high as low. MgO's was about 3 eV too low, and that of an oxide of Al and Ti 1.5 eV too high. So a change in the barrier for electrons between insulators was no better than predicting none.", "caveats": ["By our own rule, a cell is partly crystallised if its cations' strongest Bragg peak is over half a perfect crystal's. Glassy ones have 0.15 to 0.4 of it, and some lie between.", "The hybrid's gaps of these glasses can miss those of real films by about 2 eV either way. Silica's is 9.9 eV against a measured 8.9 (Afanas'ev and Stesmans, 2000), and MgO's barriers on GaN are 2.3 eV for holes and 0.1 for electrons, against a measured 1.2 and 2.8 (Supardan and colleagues, 2019)."], "against_photoemission": "This very pair wasn't compared. In the check's HfO₂ on GaN, the barrier for holes is 0.31 eV above the median of 2 series of measurements (whose values span 1.3 eV). This design may miss by another amount.", "quench_ps": 13.8, "partly_crystallised": false, "strongest_bragg_peak_of_the_cations": 0.467, "barriers_ev": {"electrons": 1.775, "holes": 1.129}, "r2scan_gap_at_one_k_point_ev": 2.431, "largest_force_left_ev_angstrom": 0.044, "structure_from_learned_potential": {"lattice_angstrom": [[9.567, 5.524, 0.0], [-9.567, 5.524, 0.0], [0.0, 0.0, 44.338]], "sites_fractional": [["Ga", 0.0003, 0.5046, 0.632], ["Ga", 0.1659, 0.8369, 0.6322], ["Ga", 0.0032, 0.0086, 0.6324], ["Ga", 0.1679, 0.3412, 0.6328], ["Ga", 0.3347, 0.6746, 0.6335], ["Ga", 0.3328, 0.1705, 0.6327], ["Ga", 0.4974, 0.5015, 0.6321], ["Ga", 0.6609, 0.8374, 0.634], ["Ga", 0.4982, 0.0048, 0.6327], ["Ga", 0.6694, 0.3406, 0.6328], ["Ga", 0.8363, 0.6716, 0.6302], ["Ga", 0.8333, 0.1711, 0.6323], ["N", 0.1668, 0.6703, 0.618], ["N", 0.3334, 0.0049, 0.6178], ["N", 0.1707, 0.1762, 0.6178], ["N", 0.3344, 0.5067, 0.6186], ["N", 0.499, 0.8393, 0.6184], ["N", 0.5016, 0.3372, 0.6185], ["N", 0.6656, 0.6712, 0.6191], ["N", 0.8296, 0.0013, 0.6191], ["N", 0.6667, 0.1716, 0.6187], ["N", 0.8345, 0.504, 0.6174], ["N", 0.0005, 0.8404, 0.618], ["N", 0.9994, 0.3369, 0.6181], ["Ga", 0.167, 0.6672, 0.5742], ["Ga", 0.3336, 0.0007, 0.5742], ["Ga", 0.1677, 0.1682, 0.5742], ["Ga", 0.3333, 0.5009, 0.5744], ["Ga", 0.4998, 0.834, 0.5744], ["Ga", 0.5002, 0.3335, 0.5743], ["Ga", 0.6662, 0.6675, 0.5745], ["Ga", 0.8325, 0.9997, 0.5747], ["Ga", 0.6665, 0.1671, 0.5744], ["Ga", 0.8335, 0.4999, 0.5737], ["Ga", 0.0007, 0.8348, 0.574], ["Ga", 0.0, 0.3337, 0.5741], ["N", 0.0, 0.5, 0.5598], ["N", 0.1667, 0.8333, 0.5598], ["N", 0.0, 0.0, 0.5598], ["N", 0.1667, 0.3333, 0.5598], ["N", 0.3333, 0.6667, 0.5598], ["N", 0.3333, 0.1667, 0.5598], ["N", 0.5, 0.5, 0.5598], ["N", 0.6667, 0.8333, 0.5598], ["N", 0.5, 0.0, 0.5598], ["N", 0.6667, 0.3333, 0.5598], ["N", 0.8333, 0.6667, 0.5598], ["N", 0.8333, 0.1667, 0.5598], ["Ga", 0.0, 0.5, 0.5157], ["Ga", 0.1667, 0.8333, 0.5157], ["Ga", 0.0, 0.0, 0.5157], ["Ga", 0.1667, 0.3333, 0.5157], ["Ga", 0.3333, 0.6667, 0.5157], ["Ga", 0.3333, 0.1667, 0.5157], ["Ga", 0.5, 0.5, 0.5157], ["Ga", 0.6667, 0.8333, 0.5157], ["Ga", 0.5, 0.0, 0.5157], ["Ga", 0.6667, 0.3333, 0.5157], ["Ga", 0.8333, 0.6667, 0.5157], ["Ga", 0.8333, 0.1667, 0.5157], ["N", 0.1667, 0.6667, 0.5012], ["N", 0.3333, 1.0, 0.5012], ["N", 0.1667, 0.1667, 0.5012], ["N", 0.3333, 0.5, 0.5012], ["N", 0.5, 0.8333, 0.5012], ["N", 0.5, 0.3333, 0.5012], ["N", 0.6667, 0.6667, 0.5012], ["N", 0.8333, 1.0, 0.5012], ["N", 0.6667, 0.1667, 0.5012], ["N", 0.8333, 0.5, 0.5012], ["N", 0.0, 0.8333, 0.5012], ["N", 1.0, 0.3333, 0.5012], ["Ga", 0.1667, 0.6667, 0.4571], ["Ga", 0.3333, 1.0, 0.4571], ["Ga", 0.1667, 0.1667, 0.4571], ["Ga", 0.3333, 0.5, 0.4571], ["Ga", 0.5, 0.8333, 0.4571], ["Ga", 0.5, 0.3333, 0.4571], ["Ga", 0.6667, 0.6667, 0.4571], ["Ga", 0.8333, 1.0, 0.4571], ["Ga", 0.6667, 0.1667, 0.4571], ["Ga", 0.8333, 0.5, 0.4571], ["Ga", 0.0, 0.8333, 0.4571], ["Ga", 1.0, 0.3333, 0.4571], ["N", 0.0, 0.5, 0.4426], ["N", 0.1667, 0.8333, 0.4426], ["N", 0.0, 0.0, 0.4426], ["N", 0.1667, 0.3333, 0.4426], ["N", 0.3333, 0.6667, 0.4426], ["N", 0.3333, 0.1667, 0.4426], ["N", 0.5, 0.5, 0.4426], ["N", 0.6667, 0.8333, 0.4426], ["N", 0.5, 0.0, 0.4426], ["N", 0.6667, 0.3333, 0.4426], ["N", 0.8333, 0.6667, 0.4426], ["N", 0.8333, 0.1667, 0.4426], ["Ga", 0.0, 0.5, 0.3985], ["Ga", 0.1667, 0.8333, 0.3985], ["Ga", 0.0, 0.0, 0.3985], ["Ga", 0.1667, 0.3333, 0.3985], ["Ga", 0.3333, 0.6667, 0.3985], ["Ga", 0.3333, 0.1667, 0.3985], ["Ga", 0.5, 0.5, 0.3985], ["Ga", 0.6667, 0.8333, 0.3985], ["Ga", 0.5, 0.0, 0.3985], ["Ga", 0.6667, 0.3333, 0.3985], ["Ga", 0.8333, 0.6667, 0.3985], ["Ga", 0.8333, 0.1667, 0.3985], ["N", 0.1667, 0.6667, 0.3841], ["N", 0.3333, 1.0, 0.3841], ["N", 0.1667, 0.1667, 0.3841], ["N", 0.3333, 0.5, 0.3841], ["N", 0.5, 0.8333, 0.3841], ["N", 0.5, 0.3333, 0.3841], ["N", 0.6667, 0.6667, 0.3841], ["N", 0.8333, 1.0, 0.3841], ["N", 0.6667, 0.1667, 0.3841], ["N", 0.8333, 0.5, 0.3841], ["N", 0.0, 0.8333, 0.3841], ["N", 1.0, 0.3333, 0.3841], ["H", 0.3333, 1.0, 0.3611], ["H", 0.1667, 0.1667, 0.3611], ["H", 0.3333, 0.5, 0.3611], ["H", 0.5, 0.8333, 0.3611], ["H", 0.6667, 0.6667, 0.3611], ["H", 0.6667, 0.1667, 0.3611], ["H", 0.8333, 0.5, 0.3611], ["H", 0.0, 0.8333, 0.3611], ["H", 1.0, 0.3333, 0.3611], ["Ga", 0.0006, 0.4936, 0.0007], ["Ga", 0.1679, 0.8268, 0.0008], ["Ga", 0.0021, 0.9977, 0.0001], ["Ga", 0.1644, 0.3276, 0.0017], ["Ga", 0.339, 0.6619, 0.9998], ["Ga", 0.3333, 0.1586, 0.0035], ["Ga", 0.501, 0.4935, 0.0023], ["Ga", 0.6722, 0.8276, 0.9976], ["Ga", 0.4977, 0.9995, 0.997], ["Ga", 0.6696, 0.3313, 0.9994], ["Ga", 0.8385, 0.6621, 0.9993], ["Ga", 0.826, 0.1582, 0.9998], ["N", 0.1693, 0.6596, 0.0144], ["N", 0.3334, 0.9919, 0.0155], ["N", 0.1666, 0.1631, 0.0156], ["N", 0.3327, 0.4945, 0.0152], ["N", 0.5052, 0.8337, 0.0118], ["N", 0.5023, 0.3275, 0.0152], ["N", 0.6702, 0.6618, 0.0143], ["N", 0.8323, 0.9955, 0.0138], ["N", 0.6631, 0.1622, 0.014], ["N", 0.8362, 0.4963, 0.0145], ["N", 0.0023, 0.8299, 0.0144], ["N", 0.9958, 0.325, 0.0145], ["Ga", 0.1672, 0.6657, 0.0585], ["Ga", 0.3339, 0.9984, 0.059], ["Ga", 0.1662, 0.166, 0.0592], ["Ga", 0.3331, 0.4996, 0.059], ["Ga", 0.5015, 0.8344, 0.0572], ["Ga", 0.501, 0.3328, 0.059], ["Ga", 0.6679, 0.6669, 0.0583], ["Ga", 0.8329, 0.9993, 0.058], ["Ga", 0.6657, 0.1659, 0.0581], ["Ga", 0.8335, 0.4997, 0.0585], ["Ga", 0.0003, 0.8328, 0.0584], ["Ga", 0.999, 0.3321, 0.0587], ["N", 0.0, 0.5, 0.073], ["N", 0.1667, 0.8333, 0.073], ["N", 0.0, 0.0, 0.073], ["N", 0.1667, 0.3333, 0.073], ["N", 0.3333, 0.6667, 0.073], ["N", 0.3333, 0.1667, 0.073], ["N", 0.5, 0.5, 0.073], ["N", 0.6667, 0.8333, 0.073], ["N", 0.5, 0.0, 0.073], ["N", 0.6667, 0.3333, 0.073], ["N", 0.8333, 0.6667, 0.073], ["N", 0.8333, 0.1667, 0.073], ["Ga", 0.0, 0.5, 0.1172], ["Ga", 0.1667, 0.8333, 0.1172], ["Ga", 0.0, 0.0, 0.1172], ["Ga", 0.1667, 0.3333, 0.1172], ["Ga", 0.3333, 0.6667, 0.1172], ["Ga", 0.3333, 0.1667, 0.1172], ["Ga", 0.5, 0.5, 0.1172], ["Ga", 0.6667, 0.8333, 0.1172], ["Ga", 0.5, 0.0, 0.1172], ["Ga", 0.6667, 0.3333, 0.1172], ["Ga", 0.8333, 0.6667, 0.1172], ["Ga", 0.8333, 0.1667, 0.1172], ["N", 0.1667, 0.6667, 0.1316], ["N", 0.3333, 1.0, 0.1316], ["N", 0.1667, 0.1667, 0.1316], ["N", 0.3333, 0.5, 0.1316], ["N", 0.5, 0.8333, 0.1316], ["N", 0.5, 0.3333, 0.1316], ["N", 0.6667, 0.6667, 0.1316], ["N", 0.8333, 1.0, 0.1316], ["N", 0.6667, 0.1667, 0.1316], ["N", 0.8333, 0.5, 0.1316], ["N", 0.0, 0.8333, 0.1316], ["N", 1.0, 0.3333, 0.1316], ["Ga", 0.1667, 0.6667, 0.1757], ["Ga", 0.3333, 1.0, 0.1757], ["Ga", 0.1667, 0.1667, 0.1757], ["Ga", 0.3333, 0.5, 0.1757], ["Ga", 0.5, 0.8333, 0.1757], ["Ga", 0.5, 0.3333, 0.1757], ["Ga", 0.6667, 0.6667, 0.1757], ["Ga", 0.8333, 1.0, 0.1757], ["Ga", 0.6667, 0.1667, 0.1757], ["Ga", 0.8333, 0.5, 0.1757], ["Ga", 0.0, 0.8333, 0.1757], ["Ga", 1.0, 0.3333, 0.1757], ["N", 0.0, 0.5, 0.1902], ["N", 0.1667, 0.8333, 0.1902], ["N", 0.0, 0.0, 0.1902], ["N", 0.1667, 0.3333, 0.1902], ["N", 0.3333, 0.6667, 0.1902], ["N", 0.3333, 0.1667, 0.1902], ["N", 0.5, 0.5, 0.1902], ["N", 0.6667, 0.8333, 0.1902], ["N", 0.5, 0.0, 0.1902], ["N", 0.6667, 0.3333, 0.1902], ["N", 0.8333, 0.6667, 0.1902], ["N", 0.8333, 0.1667, 0.1902], ["Ga", 0.0, 0.5, 0.2343], ["Ga", 0.1667, 0.8333, 0.2343], ["Ga", 0.0, 0.0, 0.2343], ["Ga", 0.1667, 0.3333, 0.2343], ["Ga", 0.3333, 0.6667, 0.2343], ["Ga", 0.3333, 0.1667, 0.2343], ["Ga", 0.5, 0.5, 0.2343], ["Ga", 0.6667, 0.8333, 0.2343], ["Ga", 0.5, 0.0, 0.2343], ["Ga", 0.6667, 0.3333, 0.2343], ["Ga", 0.8333, 0.6667, 0.2343], ["Ga", 0.8333, 0.1667, 0.2343], ["N", 0.1667, 0.6667, 0.2487], ["N", 0.3333, 1.0, 0.2487], ["N", 0.1667, 0.1667, 0.2487], ["N", 0.3333, 0.5, 0.2487], ["N", 0.5, 0.8333, 0.2487], ["N", 0.5, 0.3333, 0.2487], ["N", 0.6667, 0.6667, 0.2487], ["N", 0.8333, 1.0, 0.2487], ["N", 0.6667, 0.1667, 0.2487], ["N", 0.8333, 0.5, 0.2487], ["N", 0.0, 0.8333, 0.2487], ["N", 1.0, 0.3333, 0.2487], ["H", 0.3333, 1.0, 0.2717], ["H", 0.1667, 0.1667, 0.2717], ["H", 0.3333, 0.5, 0.2717], ["H", 0.5, 0.8333, 0.2717], ["H", 0.6667, 0.6667, 0.2717], ["H", 0.6667, 0.1667, 0.2717], ["H", 0.8333, 0.5, 0.2717], ["H", 0.0, 0.8333, 0.2717], ["H", 1.0, 0.3333, 0.2717], ["Hf", 0.664, 0.1759, 0.7001], ["O", 0.4959, 0.1772, 0.72], ["O", 0.393, 0.4476, 0.9073], ["O", 0.674, 0.0262, 0.7232], ["Hf", 0.7838, 0.4983, 0.9246], ["O", 0.6271, 0.8062, 0.6761], ["Sc", 0.4732, 0.3713, 0.8086], ["Hf", 0.9723, 0.4113, 0.8723], ["Hf", 0.4583, 0.3275, 0.7056], ["O", 0.9084, 0.7343, 0.7857], ["O", 0.1915, 0.8162, 0.9596], ["O", 0.4997, 0.4908, 0.7695], ["O", 0.0223, 0.0611, 0.6715], ["O", 0.0811, 0.3622, 0.7302], ["O", 0.8397, 0.3405, 0.9108], ["O", 0.959, 0.0564, 0.8394], ["Hf", 0.1746, 0.5381, 0.6994], ["O", 0.8322, 0.9067, 0.8972], ["O", 0.8614, 0.1894, 0.7824], ["O", 0.8106, 0.1654, 0.9576], ["O", 0.6563, 0.0388, 0.8979], ["O", 0.8288, 0.6586, 0.6724], ["O", 0.3462, 0.176, 0.6745], ["O", 0.3979, 0.1795, 0.7846], ["O", 0.5552, 0.0437, 0.8101], ["O", 0.9905, 0.9865, 0.9593], ["Hf", 0.3529, 0.0231, 0.8169], ["O", 0.5427, 0.25, 0.8356], ["Hf", 0.7118, 0.2425, 0.8201], ["O", 0.4804, 0.4746, 0.9612], ["O", 0.4452, 0.0672, 0.8991], ["O", 0.3496, 0.6017, 0.7286], ["O", 0.0168, 0.0724, 0.7832], ["Hf", 0.8569, 0.5266, 0.7032], ["Hf", 0.7106, 0.6485, 0.766], ["O", 0.9794, 0.6026, 0.9017], ["Hf", 0.8821, 0.5829, 0.8188], ["O", 0.685, 0.5404, 0.8079], ["Hf", 0.998, 0.1861, 0.6971], ["O", 0.8672, 0.2296, 0.8424], ["O", 0.0202, 0.4848, 0.9584], ["Hf", 0.1059, 0.7781, 0.8749], ["O", 0.1594, 0.9436, 0.7938], ["Hf", 0.9581, 0.4141, 0.7603], ["O", 0.7053, 0.6264, 0.9133], ["O", 0.6033, 0.3327, 0.9038], ["O", 0.368, 0.6895, 0.8473], ["Hf", 0.7849, 0.9988, 0.7598], ["O", 0.8357, 0.1835, 0.6749], ["O", 0.6463, 0.4943, 0.7207], ["Hf", 0.2121, 0.1196, 0.766], ["Hf", 0.3114, 0.9852, 0.7003], ["Hf", 0.4235, 0.2515, 0.8749], ["O", 0.961, 0.7663, 0.8447], ["Hf", 0.6296, 0.174, 0.9255], ["O", 0.3317, 0.6814, 0.6749], ["Hf", 0.9813, 0.296, 0.9358], ["O", 0.6871, 0.794, 0.9566], ["O", 0.8095, 0.3444, 0.7263], ["O", 0.4139, 0.4114, 0.8507], ["O", 0.1476, 0.3088, 0.9591], ["O", 0.3204, 0.8161, 0.8002], ["Hf", 0.2063, 0.6117, 0.8135], ["O", 0.9262, 0.0466, 0.7292], ["Hf", 0.324, 0.5149, 0.8724], ["Hf", 0.8162, 0.0384, 0.8723], ["O", 0.5025, 0.0179, 0.6748], ["Hf", 0.4626, 0.8787, 0.8793], ["O", 0.9684, 0.2183, 0.8948], ["O", 0.624, 0.9085, 0.848], ["O", 0.3158, 0.1419, 0.9624], ["O", 0.5587, 0.8687, 0.7638], ["O", 0.6911, 0.3463, 0.9579], ["Hf", 0.8885, 0.8349, 0.9314], ["O", 0.2987, 0.2885, 0.7335], ["O", 0.0812, 0.8852, 0.9096], ["O", 0.2443, 0.2952, 0.7948], ["O", 0.0437, 0.6089, 0.7876], ["O", 0.75, 0.8379, 0.79], ["O", 0.3786, 0.6158, 0.7939], ["O", 0.1562, 0.3696, 0.6744], ["O", 0.877, 0.6823, 0.7327], ["Sc", 0.3117, 0.3023, 0.9404], ["O", 0.1535, 0.493, 0.9031], ["Hf", 0.6724, 0.6646, 0.6936], ["O", 0.2789, 0.1647, 0.9079], ["Hf", 0.2836, 0.9957, 0.9302], ["O", 0.6883, 0.352, 0.675], ["O", 0.1436, 0.4093, 0.8452], ["Hf", 0.5006, 0.818, 0.718], ["O", 0.8641, 0.6578, 0.9577], ["O", 0.8018, 0.392, 0.7894], ["O", 0.0479, 0.5862, 0.7297], ["O", 0.8128, 0.4222, 0.8494], ["O", 0.0739, 0.6043, 0.8476], ["Hf", 0.1884, 0.6465, 0.9364], ["Hf", 0.036, 0.2296, 0.8123], ["O", 0.0034, 0.5209, 0.674], ["Sc", 0.9601, 0.9057, 0.8123], ["O", 0.1748, 0.8552, 0.6727], ["Hf", 0.541, 0.634, 0.9309], ["O", 0.5025, 0.4953, 0.6749], ["O", 0.3044, 0.8888, 0.8546], ["O", 0.461, 0.7084, 0.8992], ["O", 0.2732, 0.8027, 0.9063], ["O", 0.488, 0.0335, 0.9557], ["O", 0.1774, 0.9709, 0.7341], ["O", 0.3469, 0.8538, 0.724], ["Hf", 0.511, 0.8311, 0.8066], ["O", 0.6592, 0.7499, 0.7324], ["Hf", 0.3061, 0.4593, 0.7622], ["Sc", 0.066, 0.7698, 0.756], ["O", 0.2832, 0.1116, 0.8463], ["O", 0.1167, 0.4274, 0.7869], ["O", 0.348, 0.6511, 0.9576]]}, "structure_after_r2scan": {"lattice_angstrom": [[9.567, 5.524, 0.0], [-9.567, 5.524, 0.0], [0.0, 0.0, 44.338]], "sites_fractional": [["Ga", 0.0007, 0.5048, 0.632], ["Ga", 0.1668, 0.8373, 0.6324], ["Ga", 0.0039, 0.0091, 0.6326], ["Ga", 0.1683, 0.3414, 0.633], ["Ga", 0.3348, 0.6744, 0.6336], ["Ga", 0.3336, 0.1706, 0.6329], ["Ga", 0.498, 0.5014, 0.6325], ["Ga", 0.6616, 0.8367, 0.634], ["Ga", 0.4987, 0.0049, 0.6328], ["Ga", 0.6701, 0.3404, 0.633], ["Ga", 0.8363, 0.6713, 0.6302], ["Ga", 0.8337, 0.1709, 0.6326], ["N", 0.1672, 0.6706, 0.618], ["N", 0.3341, 0.0052, 0.6179], ["N", 0.1715, 0.1767, 0.6179], ["N", 0.3351, 0.5067, 0.6187], ["N", 0.4996, 0.8393, 0.6185], ["N", 0.5022, 0.3373, 0.6186], ["N", 0.6657, 0.6707, 0.619], ["N", 0.8302, 0.0014, 0.6192], ["N", 0.6674, 0.1716, 0.6188], ["N", 0.835, 0.504, 0.6174], ["N", 0.001, 0.8405, 0.6182], ["N", 0.9997, 0.337, 0.6182], ["Ga", 0.1671, 0.6673, 0.5743], ["Ga", 0.3337, 0.0008, 0.5743], ["Ga", 0.1679, 0.1684, 0.5743], ["Ga", 0.3333, 0.5008, 0.5746], ["Ga", 0.4999, 0.8341, 0.5745], ["Ga", 0.5002, 0.3335, 0.5745], ["Ga", 0.6661, 0.6674, 0.5745], ["Ga", 0.8325, 0.9998, 0.5748], ["Ga", 0.6666, 0.1671, 0.5746], ["Ga", 0.8335, 0.4999, 0.5738], ["Ga", 0.0008, 0.8349, 0.5742], ["Ga", 0.0001, 0.3337, 0.5743], ["N", 0.0, 0.5, 0.5598], ["N", 0.1667, 0.8333, 0.5598], ["N", 0.0, 0.0, 0.5598], ["N", 0.1667, 0.3333, 0.5598], ["N", 0.3333, 0.6667, 0.5598], ["N", 0.3333, 0.1667, 0.5598], ["N", 0.5, 0.5, 0.5598], ["N", 0.6667, 0.8333, 0.5598], ["N", 0.5, 0.0, 0.5598], ["N", 0.6667, 0.3333, 0.5598], ["N", 0.8333, 0.6667, 0.5598], ["N", 0.8333, 0.1667, 0.5598], ["Ga", 0.0, 0.5, 0.5157], ["Ga", 0.1667, 0.8333, 0.5157], ["Ga", 0.0, 0.0, 0.5157], ["Ga", 0.1667, 0.3333, 0.5157], ["Ga", 0.3333, 0.6667, 0.5157], ["Ga", 0.3333, 0.1667, 0.5157], ["Ga", 0.5, 0.5, 0.5157], ["Ga", 0.6667, 0.8333, 0.5157], ["Ga", 0.5, 0.0, 0.5157], ["Ga", 0.6667, 0.3333, 0.5157], ["Ga", 0.8333, 0.6667, 0.5157], ["Ga", 0.8333, 0.1667, 0.5157], ["N", 0.1667, 0.6667, 0.5012], ["N", 0.3333, 1.0, 0.5012], ["N", 0.1667, 0.1667, 0.5012], ["N", 0.3333, 0.5, 0.5012], ["N", 0.5, 0.8333, 0.5012], ["N", 0.5, 0.3333, 0.5012], ["N", 0.6667, 0.6667, 0.5012], ["N", 0.8333, 1.0, 0.5012], ["N", 0.6667, 0.1667, 0.5012], ["N", 0.8333, 0.5, 0.5012], ["N", 0.0, 0.8333, 0.5012], ["N", 1.0, 0.3333, 0.5012], ["Ga", 0.1667, 0.6667, 0.4571], ["Ga", 0.3333, 1.0, 0.4571], ["Ga", 0.1667, 0.1667, 0.4571], ["Ga", 0.3333, 0.5, 0.4571], ["Ga", 0.5, 0.8333, 0.4571], ["Ga", 0.5, 0.3333, 0.4571], ["Ga", 0.6667, 0.6667, 0.4571], ["Ga", 0.8333, 1.0, 0.4571], ["Ga", 0.6667, 0.1667, 0.4571], ["Ga", 0.8333, 0.5, 0.4571], ["Ga", 0.0, 0.8333, 0.4571], ["Ga", 1.0, 0.3333, 0.4571], ["N", 0.0, 0.5, 0.4426], ["N", 0.1667, 0.8333, 0.4426], ["N", 0.0, 0.0, 0.4426], ["N", 0.1667, 0.3333, 0.4426], ["N", 0.3333, 0.6667, 0.4426], ["N", 0.3333, 0.1667, 0.4426], ["N", 0.5, 0.5, 0.4426], ["N", 0.6667, 0.8333, 0.4426], ["N", 0.5, 0.0, 0.4426], ["N", 0.6667, 0.3333, 0.4426], ["N", 0.8333, 0.6667, 0.4426], ["N", 0.8333, 0.1667, 0.4426], ["Ga", 0.0, 0.5, 0.3985], ["Ga", 0.1667, 0.8333, 0.3985], ["Ga", 0.0, 0.0, 0.3985], ["Ga", 0.1667, 0.3333, 0.3985], ["Ga", 0.3333, 0.6667, 0.3985], ["Ga", 0.3333, 0.1667, 0.3985], ["Ga", 0.5, 0.5, 0.3985], ["Ga", 0.6667, 0.8333, 0.3985], ["Ga", 0.5, 0.0, 0.3985], ["Ga", 0.6667, 0.3333, 0.3985], ["Ga", 0.8333, 0.6667, 0.3985], ["Ga", 0.8333, 0.1667, 0.3985], ["N", 0.1667, 0.6667, 0.3841], ["N", 0.3333, 1.0, 0.3841], ["N", 0.1667, 0.1667, 0.3841], ["N", 0.3333, 0.5, 0.3841], ["N", 0.5, 0.8333, 0.3841], ["N", 0.5, 0.3333, 0.3841], ["N", 0.6667, 0.6667, 0.3841], ["N", 0.8333, 1.0, 0.3841], ["N", 0.6667, 0.1667, 0.3841], ["N", 0.8333, 0.5, 0.3841], ["N", 0.0, 0.8333, 0.3841], ["N", 1.0, 0.3333, 0.3841], ["H", 0.3333, 1.0, 0.3611], ["H", 0.1667, 0.1667, 0.3611], ["H", 0.3333, 0.5, 0.3611], ["H", 0.5, 0.8333, 0.3611], ["H", 0.6667, 0.6667, 0.3611], ["H", 0.6667, 0.1667, 0.3611], ["H", 0.8333, 0.5, 0.3611], ["H", 0.0, 0.8333, 0.3611], ["H", 1.0, 0.3333, 0.3611], ["Ga", 0.9988, 0.4936, 0.0008], ["Ga", 0.1664, 0.8272, 0.0008], ["Ga", 0.0002, 0.9973, 0.0], ["Ga", 0.1627, 0.3276, 0.0015], ["Ga", 0.3368, 0.6619, 0.9998], ["Ga", 0.3317, 0.1584, 0.0032], ["Ga", 0.4994, 0.4936, 0.0022], ["Ga", 0.6701, 0.8273, 0.9976], ["Ga", 0.4967, 0.9997, 0.9972], ["Ga", 0.6683, 0.3312, 0.9994], ["Ga", 0.8367, 0.6622, 0.9993], ["Ga", 0.8249, 0.1583, 0.9998], ["N", 0.1678, 0.6599, 0.0144], ["N", 0.3322, 0.9921, 0.0155], ["N", 0.1652, 0.1631, 0.0154], ["N", 0.3311, 0.4945, 0.0151], ["N", 0.5035, 0.8334, 0.0119], ["N", 0.5009, 0.3275, 0.015], ["N", 0.6687, 0.6617, 0.0143], ["N", 0.8308, 0.9952, 0.0138], ["N", 0.6623, 0.1624, 0.0141], ["N", 0.8347, 0.4965, 0.0146], ["N", 0.0007, 0.8297, 0.0145], ["N", 0.9946, 0.3252, 0.0145], ["Ga", 0.167, 0.6658, 0.0584], ["Ga", 0.3338, 0.9984, 0.0589], ["Ga", 0.166, 0.166, 0.059], ["Ga", 0.3328, 0.4996, 0.0589], ["Ga", 0.5012, 0.8344, 0.0572], ["Ga", 0.5009, 0.3328, 0.0589], ["Ga", 0.6677, 0.6669, 0.0582], ["Ga", 0.8327, 0.9993, 0.058], ["Ga", 0.6656, 0.1659, 0.058], ["Ga", 0.8334, 0.4998, 0.0584], ["Ga", 0.0001, 0.8328, 0.0583], ["Ga", 0.9989, 0.3321, 0.0586], ["N", 0.0, 0.5, 0.073], ["N", 0.1667, 0.8333, 0.073], ["N", 0.0, 0.0, 0.073], ["N", 0.1667, 0.3333, 0.073], ["N", 0.3333, 0.6667, 0.073], ["N", 0.3333, 0.1667, 0.073], ["N", 0.5, 0.5, 0.073], ["N", 0.6667, 0.8333, 0.073], ["N", 0.5, 0.0, 0.073], ["N", 0.6667, 0.3333, 0.073], ["N", 0.8333, 0.6667, 0.073], ["N", 0.8333, 0.1667, 0.073], ["Ga", 0.0, 0.5, 0.1172], ["Ga", 0.1667, 0.8333, 0.1172], ["Ga", 0.0, 0.0, 0.1172], ["Ga", 0.1667, 0.3333, 0.1172], ["Ga", 0.3333, 0.6667, 0.1172], ["Ga", 0.3333, 0.1667, 0.1172], ["Ga", 0.5, 0.5, 0.1172], ["Ga", 0.6667, 0.8333, 0.1172], ["Ga", 0.5, 0.0, 0.1172], ["Ga", 0.6667, 0.3333, 0.1172], ["Ga", 0.8333, 0.6667, 0.1172], ["Ga", 0.8333, 0.1667, 0.1172], ["N", 0.1667, 0.6667, 0.1316], ["N", 0.3333, 1.0, 0.1316], ["N", 0.1667, 0.1667, 0.1316], ["N", 0.3333, 0.5, 0.1316], ["N", 0.5, 0.8333, 0.1316], ["N", 0.5, 0.3333, 0.1316], ["N", 0.6667, 0.6667, 0.1316], ["N", 0.8333, 1.0, 0.1316], ["N", 0.6667, 0.1667, 0.1316], ["N", 0.8333, 0.5, 0.1316], ["N", 0.0, 0.8333, 0.1316], ["N", 1.0, 0.3333, 0.1316], ["Ga", 0.1667, 0.6667, 0.1757], ["Ga", 0.3333, 1.0, 0.1757], ["Ga", 0.1667, 0.1667, 0.1757], ["Ga", 0.3333, 0.5, 0.1757], ["Ga", 0.5, 0.8333, 0.1757], ["Ga", 0.5, 0.3333, 0.1757], ["Ga", 0.6667, 0.6667, 0.1757], ["Ga", 0.8333, 1.0, 0.1757], ["Ga", 0.6667, 0.1667, 0.1757], ["Ga", 0.8333, 0.5, 0.1757], ["Ga", 0.0, 0.8333, 0.1757], ["Ga", 1.0, 0.3333, 0.1757], ["N", 0.0, 0.5, 0.1902], ["N", 0.1667, 0.8333, 0.1902], ["N", 0.0, 0.0, 0.1902], ["N", 0.1667, 0.3333, 0.1902], ["N", 0.3333, 0.6667, 0.1902], ["N", 0.3333, 0.1667, 0.1902], ["N", 0.5, 0.5, 0.1902], ["N", 0.6667, 0.8333, 0.1902], ["N", 0.5, 0.0, 0.1902], ["N", 0.6667, 0.3333, 0.1902], ["N", 0.8333, 0.6667, 0.1902], ["N", 0.8333, 0.1667, 0.1902], ["Ga", 0.0, 0.5, 0.2343], ["Ga", 0.1667, 0.8333, 0.2343], ["Ga", 0.0, 0.0, 0.2343], ["Ga", 0.1667, 0.3333, 0.2343], ["Ga", 0.3333, 0.6667, 0.2343], ["Ga", 0.3333, 0.1667, 0.2343], ["Ga", 0.5, 0.5, 0.2343], ["Ga", 0.6667, 0.8333, 0.2343], ["Ga", 0.5, 0.0, 0.2343], ["Ga", 0.6667, 0.3333, 0.2343], ["Ga", 0.8333, 0.6667, 0.2343], ["Ga", 0.8333, 0.1667, 0.2343], ["N", 0.1667, 0.6667, 0.2487], ["N", 0.3333, 1.0, 0.2487], ["N", 0.1667, 0.1667, 0.2487], ["N", 0.3333, 0.5, 0.2487], ["N", 0.5, 0.8333, 0.2487], ["N", 0.5, 0.3333, 0.2487], ["N", 0.6667, 0.6667, 0.2487], ["N", 0.8333, 1.0, 0.2487], ["N", 0.6667, 0.1667, 0.2487], ["N", 0.8333, 0.5, 0.2487], ["N", 0.0, 0.8333, 0.2487], ["N", 1.0, 0.3333, 0.2487], ["H", 0.3333, 1.0, 0.2717], ["H", 0.1667, 0.1667, 0.2717], ["H", 0.3333, 0.5, 0.2717], ["H", 0.5, 0.8333, 0.2717], ["H", 0.6667, 0.6667, 0.2717], ["H", 0.6667, 0.1667, 0.2717], ["H", 0.8333, 0.5, 0.2717], ["H", 0.0, 0.8333, 0.2717], ["H", 1.0, 0.3333, 0.2717], ["Hf", 0.6635, 0.1768, 0.7006], ["O", 0.4951, 0.1782, 0.7202], ["O", 0.3872, 0.4467, 0.9073], ["O", 0.6744, 0.027, 0.7233], ["Hf", 0.7783, 0.4967, 0.9246], ["O", 0.6295, 0.8055, 0.676], ["Sc", 0.4674, 0.372, 0.8085], ["Hf", 0.9648, 0.4087, 0.8722], ["Hf", 0.4569, 0.3283, 0.7062], ["O", 0.9034, 0.7328, 0.7856], ["O", 0.1861, 0.8151, 0.9596], ["O", 0.4942, 0.4916, 0.7694], ["O", 0.0225, 0.0627, 0.6714], ["O", 0.0798, 0.3639, 0.7305], ["O", 0.8339, 0.3394, 0.9109], ["O", 0.9516, 0.0549, 0.8393], ["Hf", 0.1737, 0.539, 0.6996], ["O", 0.825, 0.9061, 0.8974], ["O", 0.8586, 0.1906, 0.7822], ["O", 0.8101, 0.1645, 0.9577], ["O", 0.6504, 0.0379, 0.8979], ["O", 0.8281, 0.6578, 0.6722], ["O", 0.347, 0.1778, 0.6747], ["O", 0.3922, 0.1804, 0.7847], ["O", 0.549, 0.0454, 0.8097], ["O", 0.9865, 0.9823, 0.9594], ["Hf", 0.3461, 0.0228, 0.8168], ["O", 0.5374, 0.2515, 0.8362], ["Hf", 0.7052, 0.243, 0.8202], ["O", 0.4765, 0.4745, 0.9612], ["O", 0.4392, 0.0649, 0.8993], ["O", 0.3467, 0.603, 0.729], ["O", 0.0115, 0.0721, 0.7834], ["Hf", 0.8575, 0.5277, 0.7032], ["Hf", 0.7052, 0.6482, 0.7664], ["O", 0.9743, 0.6023, 0.9019], ["Hf", 0.8767, 0.5824, 0.8188], ["O", 0.6793, 0.539, 0.8079], ["Hf", 0.9986, 0.187, 0.6972], ["O", 0.8599, 0.2288, 0.8424], ["O", 0.0157, 0.4845, 0.9585], ["Hf", 0.1003, 0.7765, 0.8746], ["O", 0.1538, 0.9434, 0.7937], ["Hf", 0.9541, 0.4144, 0.7607], ["O", 0.7006, 0.626, 0.9132], ["O", 0.5956, 0.3311, 0.9044], ["O", 0.3611, 0.6885, 0.8475], ["Hf", 0.7845, 0.0005, 0.76], ["O", 0.8359, 0.1835, 0.6751], ["O", 0.645, 0.4934, 0.721], ["Hf", 0.2064, 0.1193, 0.7659], ["Hf", 0.3113, 0.9867, 0.7007], ["Hf", 0.4173, 0.2528, 0.8748], ["O", 0.9563, 0.7659, 0.8445], ["Hf", 0.624, 0.1728, 0.9254], ["O", 0.3305, 0.6813, 0.6748], ["Hf", 0.9778, 0.2963, 0.9355], ["O", 0.6806, 0.7928, 0.9566], ["O", 0.8079, 0.3449, 0.7264], ["O", 0.4071, 0.412, 0.8505], ["O", 0.1434, 0.3077, 0.959], ["O", 0.3138, 0.8162, 0.8003], ["Hf", 0.201, 0.6119, 0.8136], ["O", 0.9266, 0.0486, 0.7294], ["Hf", 0.3174, 0.5147, 0.8725], ["Hf", 0.8101, 0.0379, 0.8722], ["O", 0.5035, 0.0205, 0.6748], ["Hf", 0.4565, 0.8782, 0.8796], ["O", 0.9621, 0.2171, 0.8946], ["O", 0.617, 0.9095, 0.8478], ["O", 0.3113, 0.1404, 0.9623], ["O", 0.5576, 0.8706, 0.764], ["O", 0.6889, 0.3454, 0.9581], ["Hf", 0.884, 0.8335, 0.931], ["O", 0.2945, 0.2879, 0.7333], ["O", 0.0755, 0.8838, 0.9093], ["O", 0.2391, 0.295, 0.7946], ["O", 0.0385, 0.6086, 0.7878], ["O", 0.7477, 0.8379, 0.79], ["O", 0.3728, 0.6177, 0.7936], ["O", 0.1564, 0.3711, 0.6745], ["O", 0.8746, 0.6855, 0.7318], ["Sc", 0.3084, 0.3017, 0.9404], ["O", 0.1466, 0.4909, 0.9035], ["Hf", 0.6743, 0.6651, 0.6942], ["O", 0.2735, 0.1636, 0.9079], ["Hf", 0.2768, 0.9943, 0.9298], ["O", 0.6897, 0.352, 0.675], ["O", 0.1376, 0.4072, 0.8455], ["Hf", 0.5003, 0.818, 0.7182], ["O", 0.859, 0.6567, 0.9577], ["O", 0.7968, 0.3917, 0.7896], ["O", 0.046, 0.5878, 0.7299], ["O", 0.8068, 0.4223, 0.8496], ["O", 0.0676, 0.6024, 0.8477], ["Hf", 0.1826, 0.6457, 0.9363], ["Hf", 0.0313, 0.229, 0.8125], ["O", 0.003, 0.5211, 0.6739], ["Sc", 0.9544, 0.9047, 0.8123], ["O", 0.1768, 0.8568, 0.6727], ["Hf", 0.5362, 0.6331, 0.9307], ["O", 0.5038, 0.4959, 0.6751], ["O", 0.2985, 0.8889, 0.8545], ["O", 0.4558, 0.7081, 0.8993], ["O", 0.2665, 0.8009, 0.9062], ["O", 0.4859, 0.0331, 0.956], ["O", 0.1761, 0.9712, 0.7341], ["O", 0.3478, 0.8553, 0.724], ["Hf", 0.5045, 0.8331, 0.8065], ["O", 0.6548, 0.7486, 0.7327], ["Hf", 0.3001, 0.4594, 0.7623], ["Sc", 0.0613, 0.7698, 0.7559], ["O", 0.2774, 0.1119, 0.8463], ["O", 0.1117, 0.4275, 0.7873], ["O", 0.3417, 0.6495, 0.9576]]}, "definitions": "The barrier for holes is the channel's valence edge less the insulator's, and that for electrons is the insulator's conduction edge less the channel's. By our own rule, the glass's valence edge passes over one filled level for every 20 anions, which in oxides usually puts it 0.2 to 0.7 eV under the highest, and with nitrogen can put it further. Its conduction edge passes over up to as many empty levels that are spread over fewer than ten atoms.", "run_times": ["r²SCAN and HSE06 on the channel's crystal (4 atoms): 11 s on 16 vCPUs (Intel Xeon).", "melt, quench and vibrations of the glass with PET-MAD, 6 runs (106 atoms): 2,211 to 2,326 s each on 4 vCPUs (AMD EPYC).", "r²SCAN relaxation of the glass in the DFT code, 6 runs (106 atoms): 157 to 809 s each on 16 vCPUs (AMD EPYC, Intel Xeon).", "levels of the glass in the DFT code, once with HSE06 and twice with dielectric-dependent PBE0, 6 runs (106 atoms): 526 to 819 s each on 16 vCPUs (AMD EPYC, Intel Xeon).", "melt and quench of the insulator on the channel with PET-MAD, 10 runs (283 atoms): 843 to 2,110 s each on 16 vCPUs (AMD EPYC, Intel Xeon).", "r²SCAN relaxation of the stack in the DFT code, 10 runs (373 atoms): 414 to 1,133 s each on 16 vCPUs (AMD EPYC, Intel Xeon)."]}